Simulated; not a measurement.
{"formula": "C6H8BrN3O2", "space_group": "P2_1/c", "property": "electric field gradients and quadrupole couplings", "method": {"name": "r²SCAN+rVV10", "program": "dft", "known_error": "In our tests on 74 crystals, 83 quadrupole couplings of various elements lay typically 10% from the measured ones, and within 25% four times in five, though small ones can be far off."}, "notes": ["The gradients are for atoms at rest. Vzz is the tensor's principal value of largest size. A coupling is the size of eQVzz/h, for the isotope's tabulated quadrupole moment Q (Stone, IAEA, INDC(NDS)-0833, 2021). A site's number counts its element's sites in the structure's order.", "Our tests had no ²H, and no ¹⁴N in a molecule. Where water or a CH₃, NH₃ or NH₄ group turns, a measured coupling is an average, and can be far smaller.", "The remaining notes are on the crystal's structure and ground state.", "In a crystal of molecules, the gap in r²SCAN+rVV10 was typically 35 to 45% narrower than by G₀W₀ in our tests."], "caution": "Some of these results are doubtful; see the notes after them.", "values": {"sites": {"C1": {"Vzz_1e21_V_per_m2": 1.31, "asymmetry": 0.23}, "C2": {"Vzz_1e21_V_per_m2": -2.61, "asymmetry": 0.39}, "C3": {"Vzz_1e21_V_per_m2": 2.45, "asymmetry": 0.72}, "C4": {"Vzz_1e21_V_per_m2": 2.95, "asymmetry": 0.32}, "C5": {"Vzz_1e21_V_per_m2": 3.84, "asymmetry": 0.44}, "C6": {"Vzz_1e21_V_per_m2": 4.89, "asymmetry": 0.27}, "H1": {"Vzz_1e21_V_per_m2": 2.68, "asymmetry": 0.03, "isotope": "2H", "quadrupole_coupling_size_MHz": 0.185, "highest_NQR_line_MHz": 0.14}, "H2": {"Vzz_1e21_V_per_m2": 2.83, "asymmetry": 0.05, "isotope": "2H", "quadrupole_coupling_size_MHz": 0.196, "highest_NQR_line_MHz": 0.149}, "H3": {"Vzz_1e21_V_per_m2": 2.79, "asymmetry": 0.04, "isotope": "2H", "quadrupole_coupling_size_MHz": 0.193, "highest_NQR_line_MHz": 0.146}, "H4": {"Vzz_1e21_V_per_m2": 2.89, "asymmetry": 0.05, "isotope": "2H", "quadrupole_coupling_size_MHz": 0.199, "highest_NQR_line_MHz": 0.152}, "H5": {"Vzz_1e21_V_per_m2": 2.68, "asymmetry": 0.09, "isotope": "2H", "quadrupole_coupling_size_MHz": 0.185, "highest_NQR_line_MHz": 0.143}, "H6": {"Vzz_1e21_V_per_m2": 2.63, "asymmetry": 0.08, "isotope": "2H", "quadrupole_coupling_size_MHz": 0.182, "highest_NQR_line_MHz": 0.14}, "H7": {"Vzz_1e21_V_per_m2": 2.75, "asymmetry": 0.03, "isotope": "2H", "quadrupole_coupling_size_MHz": 0.19, "highest_NQR_line_MHz": 0.144}, "H8": {"Vzz_1e21_V_per_m2": 2.77, "asymmetry": 0.04, "isotope": "2H", "quadrupole_coupling_size_MHz": 0.191, "highest_NQR_line_MHz": 0.145}, "O1": {"Vzz_1e21_V_per_m2": -21.0, "asymmetry": 0.91, "isotope": "17O", "quadrupole_coupling_size_MHz": 13.0, "highest_NQR_line_MHz": 3.49}, "O2": {"Vzz_1e21_V_per_m2": -21.3, "asymmetry": 0.84, "isotope": "17O", "quadrupole_coupling_size_MHz": 13.2, "highest_NQR_line_MHz": 3.58}, "N1": {"Vzz_1e21_V_per_m2": -8.11, "asymmetry": 0.03, "isotope": "14N", "quadrupole_coupling_size_MHz": 4.01, "highest_NQR_line_MHz": 3.04}, "N2": {"Vzz_1e21_V_per_m2": -5.93, "asymmetry": 0.24, "isotope": "14N", "quadrupole_coupling_size_MHz": 2.93, "highest_NQR_line_MHz": 2.38}, "N3": {"Vzz_1e21_V_per_m2": -1.5, "asymmetry": 0.81, "isotope": "14N", "quadrupole_coupling_size_MHz": 0.743, "highest_NQR_line_MHz": 0.707}, "Br": {"Vzz_1e21_V_per_m2": 69.7, "asymmetry": 0.05, "Vzz_axis": "towards a neighbouring C", "isotope": "79Br", "quadrupole_coupling_size_MHz": 520, "highest_NQR_line_MHz": 260}}}, "structure": {"cell": {"a": 11.888, "b": 10.81, "c": 6.178, "beta": 97.64}, "sites": [["C", "4e", 0.0646, 0.0879, 0.2591], ["C", "4e", 0.1351, 0.5253, 0.7726], ["C", "4e", 0.181, 0.7176, 0.7928], ["C", "4e", 0.2796, 0.6509, 0.7852], ["C", "4e", 0.3203, 0.0797, 0.2434], ["C", "4e", 0.3563, 0.0853, 0.0185], ["H", "4e", 0.0439, 0.1192, 0.09], ["H", "4e", -0.014, 0.0661, 0.3231], ["H", "4e", 0.1055, 0.1648, 0.3527], ["H", "4e", 0.1735, 0.6832, 0.3042], ["H", "4e", 0.2715, 0.1615, 0.2745], ["H", "4e", 0.3965, 0.0765, 0.3633], ["H", "4e", 0.4034, 0.0044, -0.0215], ["H", "4e", 0.4046, 0.1689, -0.0005], ["O", "4e", 0.3998, 0.6882, 0.2952], ["O", "4e", 0.4716, 0.6258, 0.8129], ["N", "4e", 0.0926, 0.6395, 0.7862], ["N", "4e", 0.2494, 0.5273, 0.773], ["N", "4e", 0.3899, 0.6974, 0.7985], ["Br", "4e", 0.2237, 0.0916, 0.7914]], "relaxed_in": "r²SCAN+rVV10", "starting_structure": "a measured one from the Crystallography Open Database"}, "ground_state": {"method": "r²SCAN+rVV10", "program": "dft", "energy_above_hull_meV_per_atom": 410, "magnetic_order": "none"}, "notes_on_the_results": {"notes": ["Among the atoms of Br, Vzz lies along 2 different directions.", "By Löwdin's projections, Br's p orbital along the axis of Vzz holds 1.25 electrons, and the two across it 1.96 each on average. These counts move charge from anions to cations, so they compare only between sites with like neighbours, and to about 0.03 electron. In our tests such counts followed large changes of a gradient, but not always those of about 10%.", "Where the asymmetry is near 1, Vzz's sign and axis say little.", "The remaining notes are on the crystal's structure and ground state.", "Its volume ends 8% smaller than in the measured structure from which it began. The calculation leaves out thermal and zero-point expansion."]}, "run_times": {"this_property": ["r²SCAN+rVV10 single point with electric field gradients (80 atoms, 54 k-points): 40 s on 16 vCPUs (Intel Xeon).", "r²SCAN+rVV10 single point (80 atoms, 54 k-points): 53 s on 16 vCPUs (Intel Xeon).", "Together these used 25 vCPU-minutes."]}}